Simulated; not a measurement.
{"formula": "CsTmO2", "space_group": "R-3m", "property": "band gap", "method": {"name": "HSE06, without phonons or spin–orbit coupling", "program": "our DFT code", "known_error": "In our tests on six semiconductors with 4f electrons in the core, HSE06's gap was narrower than the measured one, mostly an edge of absorption, by 0.35 eV on average and by up to 0.6."}, "notes": ["Real 4f levels can lie within the gap, and absorb light below it.", "Coordinates of k are in the reciprocal axes of the conventional cell.", "The remaining notes are on the crystal's structure and ground state.", "Tm is calculated as trivalent, with its 4f electrons held in the core, so their moment and levels are left out. Its PAW file is pslibrary's, regenerated with an added f projector that was set by agreement with VASP.", "Tm's empty 4f level may really lie below the conduction band, and narrow the gap."], "values": {"band_gap_eV": 3.89, "gap_type": "indirect", "valence_top_at": "Γ", "conduction_bottom_at": "zone-boundary point k = (0, 0.5, 1)", "least_direct_gap_eV": 4.12, "least_direct_gap_at": "zone-boundary point k = (0, 0.5, 1)"}, "structure": {"cell": {"a": 3.471, "c": 20.444}, "sites": [["Cs", "3a", 0, 0, 0], ["Tm", "3b", 0, 0, 0.5], ["O", "6c", 0, 0, 0.2205]], "relaxed_in": "r²SCAN", "starting_structure": "a calculated one from the Alexandria database"}, "ground_state": {"method": "r²SCAN", "program": "our DFT code", "energy_above_hull_meV_per_atom": 0, "band_gap_eV": 3.01, "magnetic_order_without_4f_moments": "none"}, "run_times": {"this_property": ["Our DFT code, HSE06 single point with band energies (4 atoms, 81 k-points, bands at 4 k-points): 22 s on 16 vCPUs (Intel Xeon)."]}}